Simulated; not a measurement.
{"formula": "Ca6Ge2NF", "space_group": "Fm-3m", "property": "band gap under pressure", "method": {"name": "r²SCAN, from cells of slightly less and more volume with the shape and atoms relaxed, at 0 K", "program": "dft", "known_error": "In our tests of r²SCAN on nine mostly stiff crystals without moments, the gap's dE/d ln V was on average 1.0 eV from the measured one and its dE/dP 7 meV per GPa, though a soft crystal's error per GPa can be many times that."}, "caution": "The crystal's structure or ground state is in some doubt; see the notes after the results.", "values": {"gap_slope_with_pressure_meV_per_GPa": -23.8, "gap_slope_with_log_volume_eV": 1.28, "least_direct_gap_slope_with_log_volume_eV": 1.28, "hydrostatic_bulk_modulus_GPa": 53.8}, "structure": {"cell": {"a": 9.545}, "sites": [["Ca", "24e", 0.2424, 0, 0], ["Ge", "8c", 0.25, 0.25, 0.25], ["N", "4a", 0, 0, 0], ["F", "4b", 0.5, 0.5, 0.5]], "relaxed_in": "r²SCAN", "starting_structure": "a calculated one from the Alexandria database"}, "ground_state": {"method": "r²SCAN", "program": "dft", "energy_above_hull_meV_per_atom": 0, "band_gap_eV": 0.44, "magnetic_order": "none"}, "notes_on_the_results": {"notes": ["With 2% less and more volume (steps of 0.02 in ln V), and the shape and atoms relaxed, the pressure changes by +1.12 and −1.03 GPa, which is a bulk modulus of 53.8 GPa.", "The r²SCAN gap changes by −26 meV when squeezed and by +25 meV when stretched, so dE/d ln V is 1.28 eV and dE/dP is −23.8 meV per GPa.", "The gap stays direct, so the least direct gap has nearly the same slope.", "The remaining notes are on the crystal's structure and ground state.", "In r²SCAN, a gap as narrow as this crystal's is often half the real one, or less."]}, "run_times": {"this_property": ["r²SCAN relaxation in a fixed cell, 3 runs (10 atoms, 6×6×6 k-mesh): from 11 s (1 step) to 17 s (3 steps) on 4 vCPUs (AMD EPYC), summing to 45 s.", "r²SCAN single point with band energies, 3 runs (10 atoms, 5×5×5 k-mesh, bands at 22 k-points): 11 to 13 s each on 4 vCPUs (AMD EPYC), summing to 36 s.", "Together these used 5.4 vCPU-minutes."]}}